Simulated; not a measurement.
{"formula": "DyTmAg2Te4", "space_group": "Cmm2", "property": "band gap", "method": {"name": "HSE06, without phonons or spin–orbit coupling, but for the values that name the coupling", "program": "our DFT code", "known_error": "In our tests on 80 compounds of Cu or Ag, HSE06 missed the measured gap by 0.35 eV on average, and was usually too narrow."}, "notes": ["HSE06's band edges were sought on its k-mesh, at points where the ground state's bands lie at or near their edges, and where its own levels pointed to a narrower gap. So a place that symmetry doesn't fix is usually taken from those bands, and is only rough.", "Real 4f levels can lie within the gap, and absorb light below it.", "Coordinates of k are in the reciprocal axes of the conventional cell.", "The remaining notes are on the crystal's structure and ground state.", "Dy and Tm are calculated as trivalent, with their 4f electrons held in the core, so those moments and levels are left out. Their PAW files are pslibrary's, regenerated with an added f projector that was set by agreement with VASP.", "Tm's empty 4f level may really lie below the conduction band, and narrow the gap.", "The ground state's values with spin–orbit coupling are our DFT code's without it, plus the changes that VASP finds in r²SCAN, since our DFT code can't add it with our PAW files that hold 4f electrons in the core."], "structure": {"cell": {"a": 9.99, "b": 9.996, "c": 4.594}, "sites": [["Ag", "4c", 0.25, 0.25, 0], ["Dy", "2a", 0, 0, 0.1937], ["Tm", "2b", 0, 0.5, 0.8011], ["Te", "4d", 0.2992, 0, 0.2881], ["Te", "4e", 0, 0.2046, 0.7072]], "relaxed_in": "r²SCAN+rVV10", "starting_structure": "a calculated one from the Open Quantum Materials Database"}, "values": {"band_gap_eV": 1.4, "gap_type": "indirect", "valence_top_at": "Γ", "conduction_bottom_at": "near k = (0, 0, 0.06)", "least_direct_gap_eV": 1.43, "least_direct_gap_at": "near k = (0, 0, 0.04)", "band_gap_with_spin_orbit_eV": 1.34, "least_direct_gap_with_spin_orbit_eV": 1.36}, "ground_state": {"method": "r²SCAN+rVV10", "program": "our DFT code", "energy_above_hull_meV_per_atom": 0, "band_gap_eV": 1.03, "band_gap_with_spin_orbit_eV": 0.97, "magnetic_order_without_4f_moments": "none"}, "notes_on_the_results": {"notes": ["At their nearest, the two edges' k-points lie 0.08 Å⁻¹ apart.", "The gap with spin–orbit coupling is HSE06's, less the 0.06 eV that the coupling takes from the gap in VASP's r²SCAN on this structure. That is only an estimate. The least direct gap with it is estimated in the same way. The coupling can't be added in our DFT code, since our PAW files with 4f electrons in the core are only scalar-relativistic."]}, "run_times": {"this_property": ["Our DFT code, HSE06 single point with band energies (8 atoms, 64 k-points, bands at 3 k-points): 2.7 min on 16 vCPUs (Intel Xeon)."]}}